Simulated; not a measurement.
{"film": "amorphous In–W–Zn oxide (In:W:Zn = 3:1:2)", "defect": "an oxygen vacancy", "series": "Oxygen vacancies in amorphous In–W–Zn oxide (In:W:Zn = 3:1:2), from site to site", "method": "Plane-wave PAW DFT in our DFT code, at the one k-point (¼, ¼, ¼) and at the film's own fixed lattice. r²SCAN found the structures, with the middle of a smooth cutoff at 330 eV in the searches and then at 540 eV. HSE06, DD-PBE0 and HISS are single points at those structures, at 510 eV. DD-PBE0 has 1/ε∞ = 0.254 of exact exchange, by the film's calculated ε∞, and HISS is a double range-separated hybrid. An even number of electrons was relaxed without spin, and then tested for a lower magnetic state in r²SCAN, but in the hybrids' single points only at saddles with a narrow gap, and where W has about a fifth or more of r²SCAN's highest filled level. \"HSE06, relaxed\" is no single point, but has each structure converged again in HSE06. At each charge DFT relaxed starting structures about the site, and for a full shell that stayed there a learned potential proposed more. The lowest form at the site was taken, which needn't be the lowest in the cell. Where hops were searched, it then settled, step by step, into any lower minimum that it reaches with its electrons kept, either over less than 0.2 eV or, if that minimum is no hop away, by a way no higher than its lowest hop. Values are for the settled form unless they say otherwise. No search was made for single electrons on one or two W ions, which r²SCAN may not hold. A vacancy lies at that O site of the perfect film which is left over when all O are matched to those by the least movement, so it can move while trapped electrons stay on some of the same metals. An ionised one often settles at another site, and its main level then includes that move. Annealing, which wasn't done, would let an ionised one find lower sites and the glass close up further about it, and so raise its levels. Where no other start held two electrons, some moved metals or an O by 1 to 3 Å to make room for them, and how fast such a form arises is unknown. A formation energy has the Fermi level at the conduction edge, counts O from ½O₂ and H from ½H₂ at rest, and has Kumagai and Oba's correction for a charge's images. A level (q/q′) is the Fermi level at which those charges tie. Levels are counted from the same method's conduction edge in the perfect cell, with its atoms at rest, so a negative one is in the gap and a positive one in the band. That edge is at Γ, from a 2×2×2 mesh. Electrons that spread over more than a quarter of the atoms are the band's, and give no value. Atoms' shares and charges, lengths and harmonic wavenumbers are r²SCAN's. A free energy adds the ideal gas and three modes for each atom that comes or goes, and no other change in the film's vibrations or edges. To see whether the glass itself had relaxed, each full shell's form was undone, with any missing O put back in the best of up to 25 holes. A form one hop away wasn't, and may include such a gain. It's the end of one of the lowest few hops, and others may end lower. A metal counts as bonded to O and to H within 2.65 and 2.45 Å for In, 2.55 and 2.25 Å for W and 2.5 and 2.25 Å for Zn. A bond to O is broken or made if it passes that by 0.15 Å on both sides. Coordinates are in Å from the O, the vacant site, the H or the middle of two H.", "film's_making": "The film is modelled by 6 cubic and periodic cells of 155 atoms, with no surface and no hydrogen of their own. They're fully oxidised (In at +3, W at +6, Zn at +2), so no cation dopes them, and they have no carriers. A learned potential cooled each from a melt, at 30 K/ps from 1,900 to 700 K, at no pressure. Its cations began mixed at random, and cells so small can't show whether they would separate. r²SCAN relaxed the cells to zero pressure, though a cube keeps a shear stress, mostly of 1 to 2 GPa, and aged them: it put a vacancy (neutral, and +2) or a proton at each O, or a hydride beside each metal atom, relaxed, undid that and relaxed again, and kept forms that were over 0.04 eV lower with no O–O or metal–metal bond. A wider search can still find lower ones. A sputtered or ALD film isn't made so, and its structure may differ.", "known_errors": "A random sample of defects was repeated, across some tens of amorphous oxides of In or Sn with various other cations. At the same structures, 34 r²SCAN levels differed in VASP by 0.03 eV, and 70 formation energies by 0.05 (root mean squares; 2 and 4% of the gap). From each method's conduction edge, 136 levels lay on average 0.53 eV higher in r²SCAN than in the RPA with G₀W₀'s edge, and 0.38 higher in HSE06 (20 and 14% of G₀W₀'s gap). DD-PBE0's and HISS's differed from the RPA's by 2 and 4% of it (root mean squares), though their gaps are 19 and 23% wider. None of those was a one-electron level, or that of a hydroxyl's own search. The following tests are of the same methods in amorphous In–Ga–Zn oxides, and not in this film. At 34 sites r²SCAN's search was repeated with twice the effort and another seed. Of their 60 forms, 49 kept their energy within 0.05 eV. Seven came out lower, by up to 0.4 eV (about 30% of r²SCAN's gap), and four higher, by up to 0.75. Forms in five compositions were relaxed again in cells eight times as large, in r²SCAN at the lower cutoff and with no new search. Some bare vacancies then gave their electrons to the band, and fell by 0.4 to 1.5 eV (30% of r²SCAN's gap or more), so the small cell can hold forms that a film wouldn't. They were all three neutral ones whose filled level lay within 0.3 eV of the conduction edge, three of 13 from there to 0.7, and seven of nine at +1 within 0.6, but none of 13 deeper forms. With electrons kept at the defect, 39 levels moved by 0.05 eV (root mean square; 4% of that gap), and 81 formation energies by 0.06, but 20 others, in which more than five atoms move over 0.5 Å, by 0.18 (15%). Where the ionised vacancy barely stays at its site, how far it settles depends on the search. ", "lab_check": "Nothing that this method gives for defects in this film has been checked against measurements. Against six measured amorphous oxides with Sn or Mg, HSE06's gaps were on average 31% too narrow, and HISS's and DD-PBE0's 12 and 15% off (root mean squares). What follows is of the same method in oxides of In, Ga and Zn alone. We found no measured thermodynamic level or formation energy of this defect in an amorphous film, so those and their trends with composition are unchecked. In crystalline ZnO, each method makes the vacancy deep, with no stable +1 charge, as is observed. Its filled level's depth there was 32% (1.0 eV) less than its absorption peak's energy in HSE06, which misses our bar of 0.8 eV, and 9 to 11% less in DD-PBE0 and HISS. With no bar set, 53 neutral vacancies' filled levels in amorphous InGaZnO₄ were compared with the mean optical depths of states in two sorts of transistor, which were put down to vacancies only by comparison with DFT. On average HSE06's were 17 and 31% too shallow, DD-PBE0's 36 and 13% too deep, and HISS's within 15%. HSE06's gap of amorphous InGaZnO₄ is 21% under measured ones, and DD-PBE0's and HISS's are 8 to 9% over.", "cell": {"atoms": "In30 W10 Zn20 O95", "side_Å": 12.83, "film's_density_g/cm³": 6.67}, "site": "cell 1, site 63 (WZn2), an O that was chosen at random, apart from its cell's others", "that_O_in_the_perfect_film": {"its_metals_(and_how_many_O_each_has)": "W at 1.85 Å (5 O), Zn at 1.99 Å (4 O), Zn at 2.10 Å (4 O)", "Bader_charge_e": -1.17, "electron's_potential_energy_over_the_mean_at_O_eV": -0.67, "atoms_within_3.5_Å_xyz": "O 0.00 0.00 0.00; W -0.75 -1.52 0.74; Zn -1.01 1.30 -1.12; Zn 1.65 -0.33 -1.26; O -1.68 -0.40 1.99; O -1.00 -2.37 -0.82; O 0.70 -2.19 1.50; O 2.76 1.08 -0.50; O 0.43 2.18 -2.10; O -2.09 0.14 -2.23; O 2.04 -2.21 -1.04; Zn -0.50 0.66 3.10; O 0.97 -0.48 -3.17; O -1.50 3.03 -0.28"}, "cell's_gap_eV": {"r²SCAN": 1.93, "HSE06": 3.01, "DD-PBE0": 3.77, "HISS": 3.9, "HSE06, relaxed": 3.03}, "calculated_static_permittivity_in_the_correction": 18.7, "charges": [{"charge": "+2", "starting_structures": "21, of which 21 went to another place or bonding", "has_settled_at_another_O_site": {"its_metals_(and_how_many_O_each_has)": "Zn at 1.95 Å (5 O), In at 2.16 Å (5 O), In at 2.22 Å (5 O)", "Bader_charge_e": -1.3, "electron's_potential_energy_over_the_mean_at_O_eV": 0.94}, "from_the_chosen_site_Å": 5.05, "film's_change": {"furthest_move": "O by 3.06 Å", "move_over_0.5_Å": "2 O and 1 In", "bonds_broken": "4 In–O and 2 Zn–O", "bonds_made": "1 In–O, 1 W–O and 3 Zn–O"}, "atoms_within_3.5_Å_xyz": "Zn 1.06 -0.15 -2.00; O 0.62 -2.42 0.59; In -1.34 -2.06 0.93; O -1.63 1.74 1.14; O 2.07 1.32 -1.08; In -2.35 1.12 -0.66; O -0.22 -1.64 -2.26; O -2.60 -1.09 -0.44; In 2.48 1.18 1.05; O 1.30 0.15 2.67; In -0.70 0.86 2.83; Zn 1.80 -1.58 1.89; O 1.08 2.78 1.17; O -1.73 -0.88 2.56; O -1.01 2.67 -1.62", "formation_energy_eV": {"r²SCAN": 3.53, "HSE06": 3.67, "DD-PBE0": 4.37, "HISS": 4.55, "HSE06, relaxed": 3.71}, "of_which_the_images'_correction_in_r²SCAN_eV": 0.29, "a_lower_form_one_hop_away": {"hop": "the vacancy moves", "barrier_in_r²SCAN_eV": 0.88, "formation_energy_eV": {"r²SCAN": 3.04, "HSE06": 3.35, "DD-PBE0": 4.06, "HISS": 4.47, "HSE06, relaxed": 3.41}}}, {"charge": "+1", "starting_structures": "2, of which 1 gave electrons to the conduction band", "trapped_electrons": {"of_the_highest_filled_level": "W with 4 O has 50% (and gains 0.44 e)"}, "film's_change": {"furthest_move": "O by 1.06 Å", "move_over_0.5_Å": "1 O and 1 Zn", "bonds_made": "1 Zn–O"}, "trapped_electrons'_Kohn–Sham_level_eV": {"r²SCAN": -1.01, "HSE06": -1.82, "DD-PBE0": -2.57, "HISS": -2.71, "HSE06, relaxed": -1.75}, "formation_energy_eV": {"r²SCAN": 4.9, "HSE06": 4.8, "DD-PBE0": 5.16, "HISS": 5.29, "HSE06, relaxed": 4.83}, "of_which_the_images'_correction_in_r²SCAN_eV": 0.06}, {"charge": "0", "starting_structures": "27, of which 6 gave electrons to the conduction band", "trapped_electrons": {"in_a_bond_or_lone_pair_whose_level_is_mixed_with_r²SCAN's_highest_valence_state,_or_lies_under_it": "In with 4 O (and gains 0.42 e), W with 4 O (and gains 0.69 e)", "closest_of_those_metals": "In–W at 2.97 Å, against 3.62 in the perfect film"}, "has_settled_at_another_O_site": {"its_metals_(and_how_many_O_each_has)": "W at 1.77 Å (5 O), In at 2.13 Å (5 O)", "Bader_charge_e": -1.11, "electron's_potential_energy_over_the_mean_at_O_eV": -1.45}, "from_the_chosen_site_Å": 2.74, "film's_change": {"furthest_move": "O by 2.67 Å", "move_over_0.5_Å": "1 O and 1 In", "bonds_broken": "2 In–O", "bonds_made": "2 Zn–O"}, "atoms_within_3.5_Å_xyz": "In 1.08 0.63 1.04; W -1.36 0.71 -0.64; O -1.41 -0.26 -2.13; O 2.46 -0.78 0.24; Zn -1.38 -1.81 1.28; O -2.58 -0.62 0.19; O -0.62 2.19 -1.40; O -0.24 -2.70 0.02; O -0.79 -0.45 2.62; In 1.61 -1.99 -1.18; O 1.40 -0.06 -2.52; O -2.36 1.83 0.54; O 0.61 2.45 2.20; O 1.81 -0.37 2.83; Zn 1.00 1.80 -2.75; O 2.88 1.83 0.67", "trapped_electrons'_Kohn–Sham_level_eV": {"HSE06": -2.87, "DD-PBE0": -3.61, "HISS": -3.64, "HSE06, relaxed": -2.85}, "formation_energy_eV": {"r²SCAN": 4.04, "HSE06": 3.77, "DD-PBE0": 3.78, "HISS": 4.0, "HSE06, relaxed": 3.77}, "formation_energy_at_the_chosen_site,_before_it_settles_eV": {"r²SCAN": 4.49, "HSE06": 4.24, "DD-PBE0": 4.25, "HISS": 4.49, "HSE06, relaxed": 4.25}}], "level_(+2/0)_from_the_conduction_edge_eV": {"r²SCAN": 0.26, "HSE06": 0.05, "DD-PBE0": -0.3, "HISS": -0.28, "HSE06, relaxed": 0.03}, "that_level_with_the_lower_forms_one_hop_away_eV": {"r²SCAN": 0.5, "HSE06": 0.21, "DD-PBE0": -0.14, "HISS": -0.24, "HSE06, relaxed": 0.18}, "stable_charge_at_the_conduction_edge,_before_any_hop": {"r²SCAN": "+2", "HSE06": "+2", "DD-PBE0": "0", "HISS": "0", "HSE06, relaxed": "+2"}, "those_methods_agree_on_it": false, "levels_with_every_charge_at_the_chosen_site_eV": {"(+1/0)": {"r²SCAN": -0.4, "HSE06": -0.56, "DD-PBE0": -0.9, "HISS": -0.8, "HSE06, relaxed": -0.58}}, "note_on_the_runs": "A run of rough relaxations has up to four, with the time of all and the steps of the longest.", "run_times": ["rough r²SCAN relaxations of a search, in our DFT code, 19 runs (154 to 155 atoms): 87 to 932 s each on 4 vCPUs (AMD EPYC, Intel Xeon).", "relaxations with a learned potential, and not DFT (154 atoms): 6 s on one shared H100.", "r²SCAN relaxation and single point, in our DFT code, 5 runs (154 to 155 atoms): 322 to 973 s each on 8 vCPUs (AMD EPYC, Intel Xeon).", "single points in HSE06, DD-PBE0, HISS, with the search for lower states, in our DFT code, 2 runs (154 atoms): 800 to 852 s each on 16 vCPUs (AMD EPYC).", "HSE06 relaxation and single point, in our DFT code, 3 runs (154 to 155 atoms): 25 to 54 s each on one H100.", "single points in HSE06, DD-PBE0, HISS, with the search for lower states, in our DFT code, 2 runs (154 atoms): 1,645 to 4,793 s each on 32 vCPUs (AMD EPYC, Intel Xeon).", "HSE06 relaxation and single point, in our DFT code, 2 runs (154 atoms): 566 to 1,392 s each on 16 vCPUs (AMD EPYC, Intel Xeon).", "the molecule O₂ in each method, in our DFT code (2 atoms): 59 s on one H200.", "r²SCAN force constants by finite differences, in our DFT code (155 atoms): 241 s on 8 vCPUs (AMD EPYC).", "single points in HSE06, DD-PBE0, HISS, with the search for lower states, in our DFT code (155 atoms): 58 s on one H100.", "single points in r²SCAN, HSE06, DD-PBE0, HISS, with the search for lower states, in our DFT code (155 atoms): 127 s on one H100.", "single points in HSE06, with the search for lower states, in our DFT code (155 atoms): 38 s on one H100."]}